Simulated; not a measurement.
{"formula": "AgZnAlF6", "space_group": "P-31c", "property": "point defect", "of": {"defect": "interstitial H"}, "method": {"name": "HSE06 supercell at one k-point, with the atoms held where r²SCAN left them after a search in PBEsol, and corrected for its size", "program": "VASP 6.6.1, with our DFT code for the band gap and the permittivities, and pydefect 0.10.1 for the correction", "known_error": "Hydrogen's levels were 0.09 eV from measured ones on average in eight semiconductors, though in wide gaps it came out deep where a shallow state is also seen."}, "notes": ["Charges from +1 to −1 were calculated, in a supercell of 72 atoms whose images lie 10.2 Å apart. There, at one mean-value k-point, away from Γ, VASP relaxed eleven defect structures with PBEsol, and then, with r²SCAN, the best at each charge that the defect held. A relaxation stops, often at its first step in the second functional, once it is predicted to gain under 4 meV more in the first or 8 meV in the second, and that gain is counted. One that runs out of steps may have up to 50 meV left. The size correction (after Kumagai and Oba) uses a static permittivity of 5.9 to 6.0 by axis.", "Only its likeliest places were calculated, so a lower one may have been missed. Only the nearest neighbours are listed, so longer bonds may be left out.", "The remaining notes are on the crystal's structure and ground state.", "r²SCAN puts Cu's and Ag's filled d levels too high, so such a compound's gap is typically 1 to 2 eV too narrow, and can close."], "caution": "Some of these results are doubtful; see the notes after them.", "structure": {"cell": {"a": 5.159, "c": 10.248}, "sites": [["Ag", "2b", 0, 0, 0], ["Zn", "2c", "1/3", "2/3", 0.25], ["Al", "2d", "2/3", "1/3", 0.25], ["F", "12i", 0.0313, 0.3894, 0.6501]], "relaxed_in": "r²SCAN", "starting_structure": "a calculated one from the Alexandria database"}, "values": {"host_band_gap_eV": 4.65, "stable_charges": [1, -1], "transition_levels": [{"charges": "+1/-1", "above_valence_band_eV": 3.17, "below_conduction_band_eV": 1.48}]}, "ground_state": {"method": "r²SCAN", "program": "our DFT code", "energy_above_hull_meV_per_atom": 32, "magnetic_order": "none"}, "notes_on_the_results": {"notes": ["VASP then ran HSE06 on three of the defect's structures and on the perfect cell, with the atoms held. Those are the states that were stable in r²SCAN or might become so, and the hybrid hasn't tested any other charge. The valence-band top is the perfect cell's highest level, moved by r²SCAN's step from its k-point to the true top, and the gap of 4.6 eV is HSE06's by our DFT code.", "As the Fermi level rises through the gap, the defect's charge goes from +1 to −1. (+1/−1) lies 3.17 eV above the valence-band top and 1.48 eV below the conduction-band bottom. It takes more than one electron at once (negative U), and there the charge 0 lies 0.76 eV higher.", "Counting from the valence-band top, the study from r²SCAN's energies, in the same gap, has (+1/−1) at 2.95 eV.", "At a charge of +1, it has 2 F at 1.12 to 1.21 Å. At a charge of −1, it has 1 Zn at 1.60 Å and 1 Ag at 1.87 Å, and one F atom has moved 1.5 Å away from it.", "HSE06 often makes so wide a gap too narrow, by a few tenths of an eV or, in the widest, by over 2 eV, so levels may lie further from one edge or both than is given, and one just inside the true gap may be missed."]}, "run_times": {"this_property": ["Our DFT code, r²SCAN single point, 2 runs (18 atoms): 7 s (48 k-points) and 13 s (196 k-points) on 4 vCPUs (AMD EPYC).", "Our DFT code, HSE06 single point with band energies (18 atoms, 32 k-points, bands at 2 k-points): 34 s on 16 vCPUs (Intel Xeon).", "Our DFT code, r²SCAN single point with band energies (18 atoms, 108 k-points, bands at 4 k-points): 12 s on 4 vCPUs (AMD EPYC).", "Our DFT code, r²SCAN DFPT Γ-point phonons, permittivity and Born charges with their ground state (18 atoms, 48 k-points, further k-points of its own for the field's response): 45 s on 16 vCPUs (AMD EPYC).", "pydefect, finite-size charge corrections, 13 runs: 2 to 3 s each on 4 vCPUs (AMD EPYC), summing to 30 s.", "Its runs, timed or not, include those on the perfect crystal, and the semilocal search for the defect's structures."]}}